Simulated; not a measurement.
{"formula": "C12H28BrN", "space_group": "I-4", "property": "orbital make-up of the electronic states", "method": {"name": "r²SCAN+rVV10, with Löwdin's projections of the states", "program": "our DFT code", "known_error": "In our tests on 61 crystals, our DFT code and VASP agreed within 0.05 eV on a centre and 1 point on a share nine times in ten, but another choice of orbitals often changes a share by 10 to 60% of itself, and typically moves a centre by 0.1 eV, or by 0.3 for an early metal's d and 0.7 for a metal's p."}, "notes": ["Our DFT code projects the states on free atoms' orbitals, made orthogonal by Löwdin's method, and our own script averages over energy, so counts and shares are approximate.", "A shell's centre is the mean energy of the middle 80% of its filled states, over all its element's atoms, and its marks are the means around their 10% and 90% points. Its count includes its share of the bonds, so a formally empty shell has one too.", "Energies are from the valence-band top, and states are counted down to −12 eV. A shell may have gaps between its marks, so its centre is a mean and needn't be a level. Weight in a distant band can pull a mark far out, and the centre too.", "The shares of the highest filled and the lowest empty state are means over any states that are degenerate with them. Those within 0.3 eV can differ, since a flatter band nearby can outweigh that state.", "These states are calculated without spin–orbit coupling, which would split Br 4p.", "The remaining notes are on the crystal's structure and ground state.", "In a crystal of molecules, the gap in r²SCAN+rVV10 was typically 35 to 45% narrower than by G₀W₀ in our tests."], "caution": "Some of these results are doubtful; see the notes after them.", "values": {"filled_shells": {"C 2p": {"electrons_per_atom": 3.1, "centre_eV": -4.96, "lower_mark_eV": -8.5, "upper_mark_eV": -3.1}, "H 1s": {"electrons_per_atom": 0.7, "centre_eV": -5.21, "lower_mark_eV": -10.0, "upper_mark_eV": -3.0}, "N 2p": {"electrons_per_atom": 2.6, "centre_eV": -6.54, "lower_mark_eV": -8.9, "upper_mark_eV": -3.3}, "Br 4p": {"electrons_per_atom": 5.7, "centre_eV": -0.08, "lower_mark_eV": -0.2, "upper_mark_eV": 0.0}}, "shares_within_0.3_eV_of_the_valence_band_top_percent": {"Br 4p": 93, "C 2p": 4, "H 1s": 1, "the rest": 2}, "shares_within_0.3_eV_of_the_conduction_band_bottom_percent": {"H 1s": 41, "C 2p": 15, "the rest": 43}, "shares_of_the_highest_filled_state_percent": {"Br 4p": 95, "C 2p": 3, "H 1s": 1, "the rest": 1}, "shares_of_the_lowest_empty_state_percent": {"H 1s": 40, "C 2p": 16, "the rest": 43}}, "structure": {"cell": {"a": 8.095, "c": 10.469}, "sites": [["C", "8g", 0.0911, 0.1185, 0.9131], ["C", "8g", 0.1329, 0.7597, 0.621], ["C", "8g", 0.2041, 0.2413, 0.9785], ["H", "8g", -0.0048, 0.1821, 0.8593], ["H", "8g", 0.0448, 0.8475, 0.5806], ["H", "8g", 0.0437, 0.8375, 0.1539], ["H", "8g", 0.0624, 0.6544, 0.6576], ["H", "8g", 0.1427, 0.3048, 0.0578], ["H", "8g", 0.1801, 0.1964, 0.2995], ["H", "8g", 0.1776, 0.6871, 0.9843], ["N", "2a", 0, 0, 0], ["Br", "2c", 0, 0.5, 0.25]], "relaxed_in": "r²SCAN+rVV10", "starting_structure": "a measured one from the Crystallography Open Database"}, "ground_state": {"method": "r²SCAN+rVV10", "program": "our DFT code", "energy_above_hull_meV_per_atom": 76, "magnetic_order": "none"}, "notes_on_the_results": {"notes": ["What a shell has below the lowest energy that is counted, as in the 2s bands of N, O and F, is left out, so its count can be short. That limit may run through a band here, so the marks and centres of H 1s may depend on it.", "The rest of the states lies in shells that aren't named, such as most elements' outer s, or in no orbital, as between the atoms. At the conduction-band bottom it is so large that the named shells are a poor description.", "The remaining notes are on the crystal's structure and ground state.", "Its volume ends 5% smaller than in the measured structure from which it began. The calculation leaves out thermal and zero-point expansion."]}, "run_times": {"this_property": ["Our DFT code, r²SCAN+rVV10 single point with density of states (42 atoms, 5×5×5 k-mesh, 10×10×10 k-mesh for the density of states): 73 s on 16 vCPUs (AMD EPYC)."]}}